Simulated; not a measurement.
{"material": "amorphous Zr₀.₆Ta₀.₄O₂.₂ on 4H-SiC", "family": "amorphous insulators on GaN and silicon carbide", "design": {"channel": "4H-SiC", "host": "Zr", "guest": "Ta", "share": 0.4, "nitrogen": 0}, "what": "one periodic stack of amorphous Zr₀.₆Ta₀.₄O₂.₂ and 4H-SiC(0001), with two interfaces", "formula": "Ta12Zr18C120H24O78Si120", "method": "Quenched from the melt with the learned potential PET-MAD, and partly relaxed in r²SCAN with the channel's inner planes held. The barriers use this stack's line-up, HSE06 edges for the channel, and dielectric-dependent PBE0 edges for the vibrating glass. The channel is two mirrored halves, whose backs are capped with hydrogen and face each other across a gap.", "check_against_measurements": {"summary": "Barriers for holes were compared with 18 photoemission values from three groups, mostly of simple oxides on GaN. A change of insulator within one group's values was 0.63 eV off, against 1.03 eV for predicting no change, but among the metal oxides alone it was hardly better than predicting no change. Barriers for electrons failed the same check (1.6 eV off, no better than no change), and oxynitrides, the interface's own dipole and the other properties are unchecked.", "properties": {"barrier for holes": {"bar": "missed, with an error in a change of 0.63 eV, where 0.5 was allowed and predicting no change gives 1.03", "least_change_taken_as_resolved": "0.65 eV"}}, "failed": {"barrier for electrons": "an error in a change of 1.63 eV, against a bar of 0.50 and 1.60 for predicting no change"}}, "known_limit": "Against 12 measured cases on GaN and SiC, ten of this method's conduction edges were within about 0.8 eV, as often high as low. MgO's was about 3 eV too low, and that of an oxide of Al and Ti 1.5 eV too high. So a change in the barrier for electrons between insulators was no better than predicting none.", "caveats": ["By our own rule, a cell is partly crystallised if its cations' strongest Bragg peak is over half a perfect crystal's. Glassy ones have 0.15 to 0.4 of it, and some lie between.", "The hybrid's gaps of these glasses can miss those of real films by about 2 eV either way. Silica's is 9.9 eV against a measured 8.9 (Afanas'ev and Stesmans, 2000), and MgO's barriers on GaN are 2.3 eV for holes and 0.1 for electrons, against a measured 1.2 and 2.8 (Supardan and colleagues, 2019)."], "quench_ps": 13.8, "partly_crystallised": false, "strongest_bragg_peak_of_the_cations": 0.377, "barriers_ev": {"electrons": -0.061, "holes": 2.411}, "r2scan_gap_at_one_k_point_ev": 2.268, "largest_force_left_ev_angstrom": 0.143, "structure_from_learned_potential": {"lattice_angstrom": [[9.228, 5.328, 0.0], [-9.228, 5.328, 0.0], [0.0, 0.0, 45.994]], "sites_fractional": [["Si", 0.9976, 0.5013, 0.5968], ["Si", 0.1651, 0.8355, 0.5958], ["Si", 0.9997, 0.0023, 0.5957], ["Si", 0.1656, 0.3352, 0.5958], ["Si", 0.3325, 0.6667, 0.5966], ["Si", 0.3321, 0.1689, 0.5948], ["Si", 0.4984, 0.5013, 0.5952], ["Si", 0.666, 0.8347, 0.596], ["Si", 0.4993, 0.0062, 0.5971], ["Si", 0.6648, 0.3373, 0.5956], ["Si", 0.8344, 0.6743, 0.5996], ["Si", 0.8316, 0.168, 0.5963], ["C", 0.1661, 0.668, 0.583], ["C", 0.3335, 0.0022, 0.5822], ["C", 0.1664, 0.1694, 0.5821], ["C", 0.3319, 0.5015, 0.5817], ["C", 0.4987, 0.8371, 0.5835], ["C", 0.4983, 0.3347, 0.5817], ["C", 0.6657, 0.6689, 0.5826], ["C", 0.8321, 0.0012, 0.5825], ["C", 0.6658, 0.1698, 0.5824], ["C", 0.8323, 0.5037, 0.5837], ["C", 0.0002, 0.8363, 0.5821], ["C", 0.9979, 0.3342, 0.5825], ["Si", 0.1664, 0.6667, 0.5416], ["Si", 0.3334, 0.0002, 0.5412], ["Si", 0.1666, 0.1671, 0.5411], ["Si", 0.333, 0.5004, 0.5411], ["Si", 0.4995, 0.8339, 0.5417], ["Si", 0.4998, 0.3336, 0.5409], ["Si", 0.6671, 0.6674, 0.5417], ["Si", 0.833, 0.9998, 0.5414], ["Si", 0.6665, 0.1672, 0.5414], ["Si", 0.8333, 0.5011, 0.5421], ["Si", 0.9995, 0.8333, 0.5415], ["Si", 0.9994, 0.3335, 0.5415], ["C", 0.1667, 0.5, 0.5275], ["C", 0.3333, 0.8333, 0.5275], ["C", 0.1667, 1.0, 0.5275], ["C", 0.3333, 0.3333, 0.5275], ["C", 0.5, 0.6667, 0.5275], ["C", 0.5, 0.1667, 0.5275], ["C", 0.6667, 0.5, 0.5275], ["C", 0.8333, 0.8333, 0.5275], ["C", 0.6667, 1.0, 0.5275], ["C", 0.8333, 0.3333, 0.5275], ["C", 0.0, 0.6667, 0.5275], ["C", 0.0, 0.1667, 0.5275], ["Si", 0.1667, 0.5, 0.4863], ["Si", 0.3333, 0.8333, 0.4863], ["Si", 0.1667, 1.0, 0.4863], ["Si", 0.3333, 0.3333, 0.4863], ["Si", 0.5, 0.6667, 0.4863], ["Si", 0.5, 0.1667, 0.4863], ["Si", 0.6667, 0.5, 0.4863], ["Si", 0.8333, 0.8333, 0.4863], ["Si", 0.6667, 1.0, 0.4863], ["Si", 0.8333, 0.3333, 0.4863], ["Si", 0.0, 0.6667, 0.4863], ["Si", 0.0, 0.1667, 0.4863], ["C", 0.1667, 0.6667, 0.4726], ["C", 0.3333, 0.0, 0.4726], ["C", 0.1667, 0.1667, 0.4726], ["C", 0.3333, 0.5, 0.4726], ["C", 0.5, 0.8333, 0.4726], ["C", 0.5, 0.3333, 0.4726], ["C", 0.6667, 0.6667, 0.4726], ["C", 0.8333, 0.0, 0.4726], ["C", 0.6667, 0.1667, 0.4726], ["C", 0.8333, 0.5, 0.4726], ["C", 0.0, 0.8333, 0.4726], ["C", 0.0, 0.3333, 0.4726], ["Si", 0.1667, 0.6667, 0.4316], ["Si", 0.3333, 0.0, 0.4316], ["Si", 0.1667, 0.1667, 0.4316], ["Si", 0.3333, 0.5, 0.4316], ["Si", 0.5, 0.8333, 0.4316], ["Si", 0.5, 0.3333, 0.4316], ["Si", 0.6667, 0.6667, 0.4316], ["Si", 0.8333, 0.0, 0.4316], ["Si", 0.6667, 0.1667, 0.4316], ["Si", 0.8333, 0.5, 0.4316], ["Si", 0.0, 0.8333, 0.4316], ["Si", 0.0, 0.3333, 0.4316], ["C", 1.0, 0.5, 0.418], ["C", 0.1667, 0.8333, 0.418], ["C", 0.0, 0.0, 0.418], ["C", 0.1667, 0.3333, 0.418], ["C", 0.3333, 0.6667, 0.418], ["C", 0.3333, 0.1667, 0.418], ["C", 0.5, 0.5, 0.418], ["C", 0.6667, 0.8333, 0.418], ["C", 0.5, 1.0, 0.418], ["C", 0.6667, 0.3333, 0.418], ["C", 0.8333, 0.6667, 0.418], ["C", 0.8333, 0.1667, 0.418], ["Si", 1.0, 0.5, 0.3768], ["Si", 0.1667, 0.8333, 0.3768], ["Si", 0.0, 0.0, 0.3768], ["Si", 0.1667, 0.3333, 0.3768], ["Si", 0.3333, 0.6667, 0.3768], ["Si", 0.3333, 0.1667, 0.3768], ["Si", 0.5, 0.5, 0.3768], ["Si", 0.6667, 0.8333, 0.3768], ["Si", 0.5, 1.0, 0.3768], ["Si", 0.6667, 0.3333, 0.3768], ["Si", 0.8333, 0.6667, 0.3768], ["Si", 0.8333, 0.1667, 0.3768], ["C", 0.1667, 0.6667, 0.3631], ["C", 0.3333, 0.0, 0.3631], ["C", 0.1667, 0.1667, 0.3631], ["C", 0.3333, 0.5, 0.3631], ["C", 0.5, 0.8333, 0.3631], ["C", 0.5, 0.3333, 0.3631], ["C", 0.6667, 0.6667, 0.3631], ["C", 0.8333, 0.0, 0.3631], ["C", 0.6667, 0.1667, 0.3631], ["C", 0.8333, 0.5, 0.3631], ["C", 0.0, 0.8333, 0.3631], ["C", 0.0, 0.3333, 0.3631], ["H", 0.1667, 0.6667, 0.3399], ["H", 0.3333, 0.0, 0.3399], ["H", 0.1667, 0.1667, 0.3399], ["H", 0.3333, 0.5, 0.3399], ["H", 0.5, 0.8333, 0.3399], ["H", 0.5, 0.3333, 0.3399], ["H", 0.6667, 0.6667, 0.3399], ["H", 0.8333, 0.0, 0.3399], ["H", 0.6667, 0.1667, 0.3399], ["H", 0.8333, 0.5, 0.3399], ["H", 0.0, 0.8333, 0.3399], ["H", 0.0, 0.3333, 0.3399], ["Si", 0.0007, 0.5009, 0.9999], ["Si", 0.165, 0.8327, 0.9994], ["Si", 0.0019, 0.0012, 0.9997], ["Si", 0.1693, 0.3355, 0.9997], ["Si", 0.3355, 0.6707, 0.0005], ["Si", 0.3344, 0.1684, 0.0007], ["Si", 0.5005, 0.5015, 0.9996], ["Si", 0.6699, 0.84, 0.9979], ["Si", 0.5037, 0.0033, 0.0005], ["Si", 0.6706, 0.3364, 0.0013], ["Si", 0.835, 0.6676, 0.9991], ["Si", 0.8365, 0.1691, 0.9999], ["C", 0.1677, 0.6685, 0.0133], ["C", 0.3332, 0.0003, 0.013], ["C", 0.1683, 0.1682, 0.0136], ["C", 0.3347, 0.5031, 0.0135], ["C", 0.5025, 0.8359, 0.0133], ["C", 0.5008, 0.3345, 0.0138], ["C", 0.6682, 0.67, 0.0118], ["C", 0.8362, 0.0019, 0.0133], ["C", 0.6695, 0.1688, 0.0143], ["C", 0.8357, 0.5028, 0.014], ["C", 0.0004, 0.8341, 0.0135], ["C", 0.0029, 0.3358, 0.0132], ["Si", 0.1667, 0.667, 0.0546], ["Si", 0.333, 0.9999, 0.0545], ["Si", 0.1668, 0.1668, 0.0547], ["Si", 0.3335, 0.5007, 0.0546], ["Si", 0.5008, 0.8337, 0.0545], ["Si", 0.4999, 0.3334, 0.0548], ["Si", 0.6671, 0.6677, 0.0538], ["Si", 0.8337, 1.0, 0.0544], ["Si", 0.6673, 0.1669, 0.0549], ["Si", 0.8339, 0.5007, 0.0548], ["Si", 0.9999, 0.8333, 0.0545], ["Si", 0.0005, 0.3337, 0.0545], ["C", 0.1667, 0.5, 0.0683], ["C", 0.3333, 0.8333, 0.0683], ["C", 0.1667, 1.0, 0.0683], ["C", 0.3333, 0.3333, 0.0683], ["C", 0.5, 0.6667, 0.0683], ["C", 0.5, 0.1667, 0.0683], ["C", 0.6667, 0.5, 0.0683], ["C", 0.8333, 0.8333, 0.0683], ["C", 0.6667, 1.0, 0.0683], ["C", 0.8333, 0.3333, 0.0683], ["C", 0.0, 0.6667, 0.0683], ["C", 0.0, 0.1667, 0.0683], ["Si", 0.1667, 0.5, 0.1095], ["Si", 0.3333, 0.8333, 0.1095], ["Si", 0.1667, 1.0, 0.1095], ["Si", 0.3333, 0.3333, 0.1095], ["Si", 0.5, 0.6667, 0.1095], ["Si", 0.5, 0.1667, 0.1095], ["Si", 0.6667, 0.5, 0.1095], ["Si", 0.8333, 0.8333, 0.1095], ["Si", 0.6667, 1.0, 0.1095], ["Si", 0.8333, 0.3333, 0.1095], ["Si", 0.0, 0.6667, 0.1095], ["Si", 0.0, 0.1667, 0.1095], ["C", 0.1667, 0.6667, 0.1232], ["C", 0.3333, 0.0, 0.1232], ["C", 0.1667, 0.1667, 0.1232], ["C", 0.3333, 0.5, 0.1232], ["C", 0.5, 0.8333, 0.1232], ["C", 0.5, 0.3333, 0.1232], ["C", 0.6667, 0.6667, 0.1232], ["C", 0.8333, 0.0, 0.1232], ["C", 0.6667, 0.1667, 0.1232], ["C", 0.8333, 0.5, 0.1232], ["C", 0.0, 0.8333, 0.1232], ["C", 0.0, 0.3333, 0.1232], ["Si", 0.1667, 0.6667, 0.1642], ["Si", 0.3333, 0.0, 0.1642], ["Si", 0.1667, 0.1667, 0.1642], ["Si", 0.3333, 0.5, 0.1642], ["Si", 0.5, 0.8333, 0.1642], ["Si", 0.5, 0.3333, 0.1642], ["Si", 0.6667, 0.6667, 0.1642], ["Si", 0.8333, 0.0, 0.1642], ["Si", 0.6667, 0.1667, 0.1642], ["Si", 0.8333, 0.5, 0.1642], ["Si", 0.0, 0.8333, 0.1642], ["Si", 0.0, 0.3333, 0.1642], ["C", 1.0, 0.5, 0.1778], ["C", 0.1667, 0.8333, 0.1778], ["C", 0.0, 0.0, 0.1778], ["C", 0.1667, 0.3333, 0.1778], ["C", 0.3333, 0.6667, 0.1778], ["C", 0.3333, 0.1667, 0.1778], ["C", 0.5, 0.5, 0.1778], ["C", 0.6667, 0.8333, 0.1778], ["C", 0.5, 1.0, 0.1778], ["C", 0.6667, 0.3333, 0.1778], ["C", 0.8333, 0.6667, 0.1778], ["C", 0.8333, 0.1667, 0.1778], ["Si", 1.0, 0.5, 0.219], ["Si", 0.1667, 0.8333, 0.219], ["Si", 0.0, 0.0, 0.219], ["Si", 0.1667, 0.3333, 0.219], ["Si", 0.3333, 0.6667, 0.219], ["Si", 0.3333, 0.1667, 0.219], ["Si", 0.5, 0.5, 0.219], ["Si", 0.6667, 0.8333, 0.219], ["Si", 0.5, 1.0, 0.219], ["Si", 0.6667, 0.3333, 0.219], ["Si", 0.8333, 0.6667, 0.219], ["Si", 0.8333, 0.1667, 0.219], ["C", 0.1667, 0.6667, 0.2327], ["C", 0.3333, 0.0, 0.2327], ["C", 0.1667, 0.1667, 0.2327], ["C", 0.3333, 0.5, 0.2327], ["C", 0.5, 0.8333, 0.2327], ["C", 0.5, 0.3333, 0.2327], ["C", 0.6667, 0.6667, 0.2327], ["C", 0.8333, 0.0, 0.2327], ["C", 0.6667, 0.1667, 0.2327], ["C", 0.8333, 0.5, 0.2327], ["C", 0.0, 0.8333, 0.2327], ["C", 0.0, 0.3333, 0.2327], ["H", 0.1667, 0.6667, 0.2559], ["H", 0.3333, 0.0, 0.2559], ["H", 0.1667, 0.1667, 0.2559], ["H", 0.3333, 0.5, 0.2559], ["H", 0.5, 0.8333, 0.2559], ["H", 0.5, 0.3333, 0.2559], ["H", 0.6667, 0.6667, 0.2559], ["H", 0.8333, 0.0, 0.2559], ["H", 0.6667, 0.1667, 0.2559], ["H", 0.8333, 0.5, 0.2559], ["H", 0.0, 0.8333, 0.2559], ["H", 0.0, 0.3333, 0.2559], ["O", 0.9213, 0.1162, 0.845], ["O", 0.8699, 0.272, 0.7393], ["O", 0.4855, 0.4862, 0.9645], ["O", 0.3056, 0.8278, 0.7895], ["O", 0.4213, 0.4815, 0.7998], ["O", 0.7688, 0.2081, 0.8124], ["O", 0.3361, 0.682, 0.9643], ["Zr", 0.3406, 0.7219, 0.7082], ["Ta", 0.7434, 0.0281, 0.8262], ["O", 0.8202, 0.0936, 0.6937], ["Zr", 0.8256, 0.3021, 0.6985], ["O", 0.9185, 0.0157, 0.7425], ["Zr", 0.3081, 0.2086, 0.7142], ["O", 0.6319, 0.1139, 0.9115], ["O", 0.5893, 0.9815, 0.8535], ["O", 0.7194, 0.8358, 0.8424], ["O", 0.3385, 0.5476, 0.6852], ["O", 0.1213, 0.7255, 0.7473], ["O", 0.4213, 0.9167, 0.7245], ["O", 0.8401, 0.6947, 0.6336], ["O", 0.1937, 0.6149, 0.8243], ["Ta", 0.0008, 0.1743, 0.718], ["O", 0.0774, 0.005, 0.8622], ["Zr", 0.7641, 0.2977, 0.775], ["O", 0.1802, 0.1661, 0.9113], ["O", 0.1853, 0.4476, 0.786], ["O", 0.643, 0.6344, 0.6915], ["O", 0.4258, 0.6439, 0.856], ["Zr", 0.6692, 0.0075, 0.6596], ["O", 0.1809, 0.3424, 0.8619], ["Zr", 0.6487, 0.5259, 0.7238], ["O", 0.8283, 0.4915, 0.7082], ["O", 0.0354, 0.8432, 0.6931], ["O", 0.8364, 0.1668, 0.9648], ["O", 0.4475, 0.3795, 0.7417], ["O", 0.1651, 0.3437, 0.6313], ["O", 0.0291, 0.8158, 0.9081], ["Zr", 0.1563, 0.9908, 0.9366], ["O", 0.4947, 0.5, 0.6305], ["Ta", 0.0507, 0.1652, 0.8785], ["Ta", 0.1704, 0.6271, 0.7837], ["O", 0.1716, 0.85, 0.6313], ["O", 0.8161, 0.1531, 0.6317], ["O", 0.7116, 0.9445, 0.789], ["O", 0.1874, 0.3077, 0.7371], ["O", 0.3325, 0.521, 0.9132], ["O", 0.624, 0.595, 0.8847], ["O", 0.1112, 0.1316, 0.6923], ["O", 0.9281, 0.1695, 0.9057], ["O", 0.3337, 0.1628, 0.6312], ["O", 0.6545, 0.8382, 0.6325], ["Zr", 0.7679, 0.8272, 0.7625], ["O", 0.1397, 0.6505, 0.6917], ["O", 0.3352, 0.1657, 0.963], ["O", 0.8456, 0.7056, 0.7366], ["Zr", 0.3745, 0.9822, 0.7592], ["O", 0.2901, 0.9044, 0.861], ["Ta", 0.0003, 0.6891, 0.7155], ["Zr", 0.5287, 0.1812, 0.9399], ["O", 0.567, 0.15, 0.7662], ["O", 0.5094, 0.0165, 0.9651], ["O", 0.3204, 0.0709, 0.6818], ["O", 0.5127, 0.3347, 0.6899], ["O", 0.8462, 0.6623, 0.9635], ["O", 0.7462, 0.8852, 0.9027], ["O", 0.0255, 0.3513, 0.6902], ["Zr", 0.1569, 0.4876, 0.6568], ["O", 0.155, 0.8308, 0.9632], ["O", 0.3496, 0.0201, 0.9137], ["O", 0.5374, 0.2146, 0.869], ["O", 0.8383, 0.7656, 0.7948], ["O", 0.9643, 0.5269, 0.7897], ["Zr", 0.9545, 0.6138, 0.9351], ["O", 0.8093, 0.4827, 0.9034], ["O", 0.0119, 0.0159, 0.6311], ["O", 0.1458, 0.6509, 0.9118], ["Ta", 0.495, 0.206, 0.6589], ["O", 0.6386, 0.3264, 0.6314], ["Zr", 0.5268, 0.6489, 0.6599], ["O", 0.0175, 0.0016, 0.964], ["Ta", 0.6441, 0.4283, 0.8817], ["O", 0.3335, 0.6527, 0.6325], ["O", 0.0085, 0.4994, 0.6324], ["Ta", 0.0953, 0.8457, 0.8682], ["O", 0.571, 0.6464, 0.7508], ["Ta", 0.3616, 0.4807, 0.7619], ["Zr", 0.2828, 0.495, 0.8312], ["O", 0.1839, 0.3346, 0.9645], ["O", 0.502, 0.3368, 0.9143], ["Ta", 0.4752, 0.0262, 0.8802], ["O", 0.698, 0.4706, 0.8422], ["O", 0.7089, 0.4519, 0.7746], ["O", 0.6684, 0.3347, 0.9658], ["O", 0.2615, 0.0708, 0.7449], ["Ta", 0.3212, 0.6801, 0.9239], ["Zr", 0.8242, 0.5871, 0.8088], ["Zr", 0.3353, 0.3606, 0.9359], ["O", 0.471, 0.8291, 0.9015], ["Ta", 0.6098, 0.7609, 0.8749], ["O", 0.9994, 0.5083, 0.9643], ["Zr", 0.7469, 0.0262, 0.9323], ["Zr", 0.1249, 0.9658, 0.6573], ["O", 0.9802, 0.7075, 0.8425], ["O", 0.508, 0.0268, 0.6336], ["O", 0.6302, 0.1656, 0.6802], ["O", 0.6734, 0.8632, 0.9628], ["O", 0.5214, 0.8246, 0.6815], ["O", 0.311, 0.6274, 0.7491]]}, "structure_after_r2scan": {"lattice_angstrom": [[9.228, 5.328, 0.0], [-9.228, 5.328, 0.0], [0.0, 0.0, 45.994]], "sites_fractional": [["Si", 0.9982, 0.499, 0.5966], ["Si", 0.1696, 0.8352, 0.5948], ["Si", 0.0017, 0.0036, 0.5951], ["Si", 0.1657, 0.333, 0.5955], ["Si", 0.3299, 0.6622, 0.5965], ["Si", 0.3335, 0.1692, 0.5935], ["Si", 0.5, 0.4991, 0.5945], ["Si", 0.6654, 0.8326, 0.5958], ["Si", 0.499, 0.0034, 0.5961], ["Si", 0.6631, 0.3336, 0.5964], ["Si", 0.8416, 0.6758, 0.5985], ["Si", 0.8302, 0.1648, 0.5964], ["C", 0.1658, 0.6656, 0.5826], ["C", 0.3348, 0.0018, 0.5815], ["C", 0.1667, 0.1688, 0.5815], ["C", 0.3328, 0.4995, 0.5817], ["C", 0.4976, 0.8336, 0.5836], ["C", 0.5006, 0.3347, 0.581], ["C", 0.6698, 0.6685, 0.5832], ["C", 0.8319, 0.9992, 0.5825], ["C", 0.6661, 0.1682, 0.5824], ["C", 0.8324, 0.5024, 0.5844], ["C", 0.0034, 0.8371, 0.5817], ["C", 0.9975, 0.3319, 0.5827], ["Si", 0.1664, 0.6661, 0.5414], ["Si", 0.3338, 0.0002, 0.5408], ["Si", 0.1666, 0.1671, 0.5408], ["Si", 0.3329, 0.4998, 0.541], ["Si", 0.4992, 0.8333, 0.5416], ["Si", 0.5004, 0.3337, 0.5406], ["Si", 0.668, 0.6673, 0.5416], ["Si", 0.8329, 0.9995, 0.5413], ["Si", 0.6665, 0.167, 0.5413], ["Si", 0.833, 0.5006, 0.5421], ["Si", 0.0002, 0.8337, 0.5411], ["Si", 0.9991, 0.3328, 0.5415], ["C", 0.1667, 0.5, 0.5275], ["C", 0.3333, 0.8333, 0.5275], ["C", 0.1667, 1.0, 0.5275], ["C", 0.3333, 0.3333, 0.5275], ["C", 0.5, 0.6667, 0.5275], ["C", 0.5, 0.1667, 0.5275], ["C", 0.6667, 0.5, 0.5275], ["C", 0.8333, 0.8333, 0.5275], ["C", 0.6667, 1.0, 0.5275], ["C", 0.8333, 0.3333, 0.5275], ["C", 0.0, 0.6667, 0.5275], ["C", 0.0, 0.1667, 0.5275], ["Si", 0.1667, 0.5, 0.4863], ["Si", 0.3333, 0.8333, 0.4863], ["Si", 0.1667, 1.0, 0.4863], ["Si", 0.3333, 0.3333, 0.4863], ["Si", 0.5, 0.6667, 0.4863], ["Si", 0.5, 0.1667, 0.4863], ["Si", 0.6667, 0.5, 0.4863], ["Si", 0.8333, 0.8333, 0.4863], ["Si", 0.6667, 1.0, 0.4863], ["Si", 0.8333, 0.3333, 0.4863], ["Si", 0.0, 0.6667, 0.4863], ["Si", 0.0, 0.1667, 0.4863], ["C", 0.1667, 0.6667, 0.4726], ["C", 0.3333, 0.0, 0.4726], ["C", 0.1667, 0.1667, 0.4726], ["C", 0.3333, 0.5, 0.4726], ["C", 0.5, 0.8333, 0.4726], ["C", 0.5, 0.3333, 0.4726], ["C", 0.6667, 0.6667, 0.4726], ["C", 0.8333, 0.0, 0.4726], ["C", 0.6667, 0.1667, 0.4726], ["C", 0.8333, 0.5, 0.4726], ["C", 0.0, 0.8333, 0.4726], ["C", 0.0, 0.3333, 0.4726], ["Si", 0.1667, 0.6667, 0.4316], ["Si", 0.3333, 0.0, 0.4316], ["Si", 0.1667, 0.1667, 0.4316], ["Si", 0.3333, 0.5, 0.4316], ["Si", 0.5, 0.8333, 0.4316], ["Si", 0.5, 0.3333, 0.4316], ["Si", 0.6667, 0.6667, 0.4316], ["Si", 0.8333, 0.0, 0.4316], ["Si", 0.6667, 0.1667, 0.4316], ["Si", 0.8333, 0.5, 0.4316], ["Si", 0.0, 0.8333, 0.4316], ["Si", 0.0, 0.3333, 0.4316], ["C", 1.0, 0.5, 0.418], ["C", 0.1667, 0.8333, 0.418], ["C", 0.0, 0.0, 0.418], ["C", 0.1667, 0.3333, 0.418], ["C", 0.3333, 0.6667, 0.418], ["C", 0.3333, 0.1667, 0.418], ["C", 0.5, 0.5, 0.418], ["C", 0.6667, 0.8333, 0.418], ["C", 0.5, 1.0, 0.418], ["C", 0.6667, 0.3333, 0.418], ["C", 0.8333, 0.6667, 0.418], ["C", 0.8333, 0.1667, 0.418], ["Si", 1.0, 0.5, 0.3768], ["Si", 0.1667, 0.8333, 0.3768], ["Si", 0.0, 0.0, 0.3768], ["Si", 0.1667, 0.3333, 0.3768], ["Si", 0.3333, 0.6667, 0.3768], ["Si", 0.3333, 0.1667, 0.3768], ["Si", 0.5, 0.5, 0.3768], ["Si", 0.6667, 0.8333, 0.3768], ["Si", 0.5, 1.0, 0.3768], ["Si", 0.6667, 0.3333, 0.3768], ["Si", 0.8333, 0.6667, 0.3768], ["Si", 0.8333, 0.1667, 0.3768], ["C", 0.1667, 0.6667, 0.3631], ["C", 0.3333, 0.0, 0.3631], ["C", 0.1667, 0.1667, 0.3631], ["C", 0.3333, 0.5, 0.3631], ["C", 0.5, 0.8333, 0.3631], ["C", 0.5, 0.3333, 0.3631], ["C", 0.6667, 0.6667, 0.3631], ["C", 0.8333, 0.0, 0.3631], ["C", 0.6667, 0.1667, 0.3631], ["C", 0.8333, 0.5, 0.3631], ["C", 0.0, 0.8333, 0.3631], ["C", 0.0, 0.3333, 0.3631], ["H", 0.1667, 0.6667, 0.3399], ["H", 0.3333, 0.0, 0.3399], ["H", 0.1667, 0.1667, 0.3399], ["H", 0.3333, 0.5, 0.3399], ["H", 0.5, 0.8333, 0.3399], ["H", 0.5, 0.3333, 0.3399], ["H", 0.6667, 0.6667, 0.3399], ["H", 0.8333, 0.0, 0.3399], ["H", 0.6667, 0.1667, 0.3399], ["H", 0.8333, 0.5, 0.3399], ["H", 0.0, 0.8333, 0.3399], ["H", 0.0, 0.3333, 0.3399], ["Si", 0.0012, 0.4998, 0.9994], ["Si", 0.1638, 0.8302, 0.0002], ["Si", 0.9997, 0.9987, 0.9997], ["Si", 0.1682, 0.3317, 0.9996], ["Si", 0.3337, 0.6677, 0.0002], ["Si", 0.3336, 0.1649, 0.0008], ["Si", 0.4992, 0.4989, 0.9994], ["Si", 0.6688, 0.837, 0.9989], ["Si", 0.4993, 0.9987, 0.0019], ["Si", 0.6682, 0.3323, 0.001], ["Si", 0.832, 0.665, 0.0001], ["Si", 0.8338, 0.1663, 0.9998], ["C", 0.1668, 0.666, 0.0134], ["C", 0.3307, 0.9977, 0.0139], ["C", 0.1671, 0.1651, 0.0135], ["C", 0.3334, 0.5006, 0.0132], ["C", 0.5004, 0.8321, 0.0136], ["C", 0.5, 0.3325, 0.0135], ["C", 0.6659, 0.6669, 0.0124], ["C", 0.8353, 0.0006, 0.0136], ["C", 0.6676, 0.1658, 0.0144], ["C", 0.8345, 0.4996, 0.0136], ["C", 0.9985, 0.8319, 0.0136], ["C", 0.0016, 0.3337, 0.0126], ["Si", 0.1666, 0.6664, 0.0546], ["Si", 0.3323, 0.9995, 0.0549], ["Si", 0.1665, 0.1662, 0.0546], ["Si", 0.3333, 0.5003, 0.0544], ["Si", 0.5002, 0.8328, 0.0547], ["Si", 0.4997, 0.3331, 0.0547], ["Si", 0.6664, 0.6668, 0.0541], ["Si", 0.8337, 0.9999, 0.0545], ["Si", 0.6671, 0.1665, 0.055], ["Si", 0.8337, 0.4998, 0.0547], ["Si", 0.9995, 0.8331, 0.0546], ["Si", 0.0003, 0.3335, 0.0543], ["C", 0.1667, 0.5, 0.0683], ["C", 0.3333, 0.8333, 0.0683], ["C", 0.1667, 1.0, 0.0683], ["C", 0.3333, 0.3333, 0.0683], ["C", 0.5, 0.6667, 0.0683], ["C", 0.5, 0.1667, 0.0683], ["C", 0.6667, 0.5, 0.0683], ["C", 0.8333, 0.8333, 0.0683], ["C", 0.6667, 1.0, 0.0683], ["C", 0.8333, 0.3333, 0.0683], ["C", 0.0, 0.6667, 0.0683], ["C", 0.0, 0.1667, 0.0683], ["Si", 0.1667, 0.5, 0.1095], ["Si", 0.3333, 0.8333, 0.1095], ["Si", 0.1667, 1.0, 0.1095], ["Si", 0.3333, 0.3333, 0.1095], ["Si", 0.5, 0.6667, 0.1095], ["Si", 0.5, 0.1667, 0.1095], ["Si", 0.6667, 0.5, 0.1095], ["Si", 0.8333, 0.8333, 0.1095], ["Si", 0.6667, 1.0, 0.1095], ["Si", 0.8333, 0.3333, 0.1095], ["Si", 0.0, 0.6667, 0.1095], ["Si", 0.0, 0.1667, 0.1095], ["C", 0.1667, 0.6667, 0.1232], ["C", 0.3333, 0.0, 0.1232], ["C", 0.1667, 0.1667, 0.1232], ["C", 0.3333, 0.5, 0.1232], ["C", 0.5, 0.8333, 0.1232], ["C", 0.5, 0.3333, 0.1232], ["C", 0.6667, 0.6667, 0.1232], ["C", 0.8333, 0.0, 0.1232], ["C", 0.6667, 0.1667, 0.1232], ["C", 0.8333, 0.5, 0.1232], ["C", 0.0, 0.8333, 0.1232], ["C", 0.0, 0.3333, 0.1232], ["Si", 0.1667, 0.6667, 0.1642], ["Si", 0.3333, 0.0, 0.1642], ["Si", 0.1667, 0.1667, 0.1642], ["Si", 0.3333, 0.5, 0.1642], ["Si", 0.5, 0.8333, 0.1642], ["Si", 0.5, 0.3333, 0.1642], ["Si", 0.6667, 0.6667, 0.1642], ["Si", 0.8333, 0.0, 0.1642], ["Si", 0.6667, 0.1667, 0.1642], ["Si", 0.8333, 0.5, 0.1642], ["Si", 0.0, 0.8333, 0.1642], ["Si", 0.0, 0.3333, 0.1642], ["C", 1.0, 0.5, 0.1778], ["C", 0.1667, 0.8333, 0.1778], ["C", 0.0, 0.0, 0.1778], ["C", 0.1667, 0.3333, 0.1778], ["C", 0.3333, 0.6667, 0.1778], ["C", 0.3333, 0.1667, 0.1778], ["C", 0.5, 0.5, 0.1778], ["C", 0.6667, 0.8333, 0.1778], ["C", 0.5, 1.0, 0.1778], ["C", 0.6667, 0.3333, 0.1778], ["C", 0.8333, 0.6667, 0.1778], ["C", 0.8333, 0.1667, 0.1778], ["Si", 1.0, 0.5, 0.219], ["Si", 0.1667, 0.8333, 0.219], ["Si", 0.0, 0.0, 0.219], ["Si", 0.1667, 0.3333, 0.219], ["Si", 0.3333, 0.6667, 0.219], ["Si", 0.3333, 0.1667, 0.219], ["Si", 0.5, 0.5, 0.219], ["Si", 0.6667, 0.8333, 0.219], ["Si", 0.5, 1.0, 0.219], ["Si", 0.6667, 0.3333, 0.219], ["Si", 0.8333, 0.6667, 0.219], ["Si", 0.8333, 0.1667, 0.219], ["C", 0.1667, 0.6667, 0.2327], ["C", 0.3333, 0.0, 0.2327], ["C", 0.1667, 0.1667, 0.2327], ["C", 0.3333, 0.5, 0.2327], ["C", 0.5, 0.8333, 0.2327], ["C", 0.5, 0.3333, 0.2327], ["C", 0.6667, 0.6667, 0.2327], ["C", 0.8333, 0.0, 0.2327], ["C", 0.6667, 0.1667, 0.2327], ["C", 0.8333, 0.5, 0.2327], ["C", 0.0, 0.8333, 0.2327], ["C", 0.0, 0.3333, 0.2327], ["H", 0.1667, 0.6667, 0.2559], ["H", 0.3333, 0.0, 0.2559], ["H", 0.1667, 0.1667, 0.2559], ["H", 0.3333, 0.5, 0.2559], ["H", 0.5, 0.8333, 0.2559], ["H", 0.5, 0.3333, 0.2559], ["H", 0.6667, 0.6667, 0.2559], ["H", 0.8333, 0.0, 0.2559], ["H", 0.6667, 0.1667, 0.2559], ["H", 0.8333, 0.5, 0.2559], ["H", 0.0, 0.8333, 0.2559], ["H", 0.0, 0.3333, 0.2559], ["O", 0.9418, 0.0712, 0.8413], ["O", 0.8543, 0.2472, 0.7419], ["O", 0.4857, 0.4842, 0.964], ["O", 0.2892, 0.7984, 0.7896], ["O", 0.4177, 0.4574, 0.7968], ["O", 0.7722, 0.1702, 0.8165], ["O", 0.3305, 0.6749, 0.9638], ["Zr", 0.3278, 0.7079, 0.708], ["Ta", 0.7511, 0.9892, 0.8281], ["O", 0.8036, 0.0695, 0.6945], ["Zr", 0.8068, 0.2741, 0.7014], ["O", 0.8989, 0.9826, 0.7431], ["Zr", 0.2891, 0.1738, 0.7113], ["O", 0.632, 0.0775, 0.9141], ["O", 0.6017, 0.9465, 0.8575], ["O", 0.7237, 0.7976, 0.8453], ["O", 0.3235, 0.5325, 0.6852], ["O", 0.0945, 0.6837, 0.7488], ["O", 0.409, 0.8953, 0.7273], ["O", 0.8755, 0.7121, 0.6334], ["O", 0.1891, 0.5834, 0.8244], ["Ta", 0.9836, 0.1436, 0.7188], ["O", 0.1068, 0.9724, 0.866], ["Zr", 0.7582, 0.2666, 0.7804], ["O", 0.1919, 0.1582, 0.9117], ["O", 0.1772, 0.4192, 0.785], ["O", 0.6353, 0.6284, 0.6876], ["O", 0.4226, 0.6192, 0.8534], ["Zr", 0.6621, 0.9976, 0.6592], ["O", 0.1959, 0.3048, 0.8587], ["Zr", 0.6257, 0.5038, 0.7174], ["O", 0.8091, 0.466, 0.7058], ["O", 0.0142, 0.8154, 0.6963], ["O", 0.8314, 0.1622, 0.9645], ["O", 0.4335, 0.3544, 0.7383], ["O", 0.1616, 0.336, 0.6311], ["O", 0.0174, 0.8087, 0.9117], ["Zr", 0.1541, 0.9836, 0.9375], ["O", 0.4995, 0.4998, 0.6299], ["Ta", 0.0683, 0.1278, 0.8756], ["Ta", 0.1597, 0.597, 0.7841], ["O", 0.1781, 0.8439, 0.6303], ["O", 0.8101, 0.1439, 0.6319], ["O", 0.7012, 0.9031, 0.7916], ["O", 0.1711, 0.2785, 0.7366], ["O", 0.2959, 0.4959, 0.9133], ["O", 0.5921, 0.5587, 0.8879], ["O", 0.0838, 0.0949, 0.6928], ["O", 0.9337, 0.123, 0.9015], ["O", 0.3419, 0.1717, 0.629], ["O", 0.6504, 0.8284, 0.6324], ["Zr", 0.7548, 0.7906, 0.7626], ["O", 0.1245, 0.6307, 0.6918], ["O", 0.3346, 0.1586, 0.9634], ["O", 0.8181, 0.6627, 0.7368], ["Zr", 0.3666, 0.9643, 0.762], ["O", 0.3045, 0.8749, 0.8606], ["Ta", 0.9804, 0.656, 0.7166], ["Zr", 0.5315, 0.1626, 0.9404], ["O", 0.5625, 0.1184, 0.7703], ["O", 0.4933, 0.0038, 0.9667], ["O", 0.3015, 0.0462, 0.6789], ["O", 0.4946, 0.3142, 0.6876], ["O", 0.8362, 0.6584, 0.9643], ["O", 0.7204, 0.8437, 0.9058], ["O", 0.0076, 0.3276, 0.6909], ["Zr", 0.1382, 0.4658, 0.6575], ["O", 0.1526, 0.8264, 0.964], ["O", 0.3486, 0.9954, 0.9135], ["O", 0.546, 0.1904, 0.8716], ["O", 0.8364, 0.7358, 0.7941], ["O", 0.957, 0.497, 0.7924], ["Zr", 0.9405, 0.6111, 0.9362], ["O", 0.8007, 0.4695, 0.9054], ["O", 0.01, 0.0116, 0.6307], ["O", 0.1349, 0.6603, 0.906], ["Ta", 0.4771, 0.1806, 0.6569], ["O", 0.6359, 0.3159, 0.6319], ["Zr", 0.5027, 0.6383, 0.6581], ["O", 0.0097, 0.9976, 0.9635], ["Ta", 0.6333, 0.4061, 0.8839], ["O", 0.3233, 0.6403, 0.6324], ["O", 0.0059, 0.4954, 0.6322], ["Ta", 0.1121, 0.8014, 0.8739], ["O", 0.5544, 0.621, 0.7478], ["Ta", 0.3498, 0.4539, 0.7595], ["Zr", 0.2832, 0.4658, 0.8291], ["O", 0.1826, 0.3258, 0.9643], ["O", 0.4917, 0.3097, 0.9158], ["Ta", 0.4804, 0.9995, 0.8819], ["O", 0.6895, 0.4559, 0.8453], ["O", 0.695, 0.41, 0.7847], ["O", 0.6651, 0.3242, 0.9655], ["O", 0.2571, 0.0498, 0.7442], ["Ta", 0.2957, 0.6597, 0.9237], ["Zr", 0.824, 0.5655, 0.8126], ["Zr", 0.3355, 0.3533, 0.9363], ["O", 0.4502, 0.7922, 0.9015], ["Ta", 0.5966, 0.7339, 0.8758], ["O", 0.005, 0.5118, 0.9634], ["Zr", 0.7711, 0.0127, 0.933], ["Zr", 0.0518, 0.8841, 0.6541], ["O", 0.9867, 0.6779, 0.8475], ["O", 0.5016, 0.0168, 0.6328], ["O", 0.6187, 0.1477, 0.6806], ["O", 0.6767, 0.8572, 0.9639], ["O", 0.5034, 0.8141, 0.6806], ["O", 0.2969, 0.601, 0.748]]}, "definitions": "The barrier for holes is the channel's valence edge less the insulator's, and that for electrons is the insulator's conduction edge less the channel's. By our own rule, the glass's valence edge passes over one filled level for every 20 anions, which in oxides usually puts it 0.2 to 0.7 eV under the highest, and with nitrogen can put it further. Its conduction edge passes over up to as many empty levels that are spread over fewer than ten atoms.", "run_times": ["r²SCAN and HSE06 on the channel's crystal (8 atoms): 8 s on 16 vCPUs (Intel Xeon).", "melt, quench and vibrations of the glass with PET-MAD, 6 runs (96 atoms): 2,016 to 2,925 s each on 4 vCPUs (AMD EPYC).", "r²SCAN relaxation of the glass in the DFT code, 6 runs (96 atoms): 234 to 653 s each on 16 vCPUs (AMD EPYC, Intel Xeon).", "levels of the glass in the DFT code, once with HSE06 and twice with dielectric-dependent PBE0, 6 runs (96 atoms): 194 to 673 s each on 16 vCPUs (AMD EPYC, Intel Xeon).", "melt and quench of the insulator on the channel with PET-MAD, 10 runs (276 atoms): 805 to 3,908 s each on 16 vCPUs (AMD EPYC, Intel Xeon).", "r²SCAN relaxation of the stack in the DFT code, 10 runs (372 atoms): 192 to 626 s each on 16 vCPUs (AMD EPYC, Intel Xeon)."]}